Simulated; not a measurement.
{"material": "amorphous Mg₀.₆Al₀.₄O₀.₈₇N₀.₂₂ on 4H-SiC", "family": "amorphous insulators on GaN and silicon carbide", "design": {"channel": "4H-SiC", "host": "Mg", "guest": "Al", "share": 0.4, "nitrogen": 0.2}, "what": "one cell of amorphous Mg₀.₆Al₀.₄O₀.₈₇N₀.₂₂", "formula": "Al26Mg39N14O57", "method": "Quenched from the melt with the learned potential PET-MAD, which also gave the vibrations, and relaxed with its cell in r²SCAN (our DFT code). The gap with vibrations is from one snapshot, so its difference from the gap at rest is noisy. A gap is at Γ. It passes over one filled level for every 20 anions, and up to as many empty ones that are spread over fewer than ten atoms. The optical permittivity is from r²SCAN in VASP.", "check_against_measurements": {"summary": "Barriers for holes were compared with 18 photoemission values from three groups, mostly of simple oxides on GaN. A change of insulator within one group's values was 0.63 eV off, against 1.03 eV for predicting no change, but among the metal oxides alone it was hardly better than predicting no change. Barriers for electrons failed the same check (1.6 eV off, no better than no change), and oxynitrides, the interface's own dipole and the other properties are unchecked.", "properties": {"barrier for holes": {"bar": "missed, with an error in a change of 0.63 eV, where 0.5 was allowed and predicting no change gives 1.03", "least_change_taken_as_resolved": "0.65 eV"}}, "failed": {"barrier for electrons": "an error in a change of 1.63 eV, against a bar of 0.50 and 1.60 for predicting no change"}}, "known_limit": "Against 12 measured cases on GaN and SiC, ten of this method's conduction edges were within about 0.8 eV, as often high as low. MgO's was about 3 eV too low, and that of an oxide of Al and Ti 1.5 eV too high. So a change in the barrier for electrons between insulators was no better than predicting none.", "caveats": ["By our own rule, a cell is partly crystallised if its cations' strongest Bragg peak is over half a perfect crystal's. Glassy ones have 0.15 to 0.4 of it, and some lie between.", "The hybrid's gaps of these glasses can miss those of real films by about 2 eV either way. Silica's is 9.9 eV against a measured 8.9 (Afanas'ev and Stesmans, 2000), and MgO's barriers on GaN are 2.3 eV for holes and 0.1 for electrons, against a measured 1.2 and 2.8 (Supardan and colleagues, 2019)."], "quench_ps": 13.8, "partly_crystallised": false, "density_g_cm3": 2.837, "optical_permittivity_zz": 3.093, "gap_ev": {"r2scan": 2.768, "hse06": 3.562, "dielectric_dependent_pbe0": 4.881, "dielectric_dependent_pbe0_with_vibrations": 4.749}, "cations": {"Al": {"anions_around": 4.115, "median_bond_angstrom": 1.807}, "Mg": {"anions_around": 4.436, "median_bond_angstrom": 2.045}}, "largest_force_left_ev_angstrom": 0.04, "structure_from_learned_potential": {"lattice_angstrom": [[11.736, 0.0, 0.0], [0.0, 11.736, 0.0], [0.0, 0.0, 11.736]], "sites_fractional": [["Mg", 0.4734, 0.9501, 0.6119], ["O", 0.8014, 0.6748, 0.1338], ["Mg", 0.1629, 0.5294, 0.3086], ["Mg", 0.719, 0.379, 0.9944], ["Al", 0.4728, 0.2511, 0.5888], ["O", 0.4256, 0.1222, 0.9105], ["O", 0.6054, 0.9233, 0.4937], ["N", 0.603, 0.7132, 0.2905], ["O", 0.7629, 0.7392, 0.8674], ["N", 0.1582, 0.3861, 0.2168], ["Mg", 0.4713, 0.6072, 0.2705], ["O", 0.0212, 0.2047, 0.8427], ["Mg", 0.629, 0.9745, 0.0963], ["Al", 0.2247, 0.8699, 0.4649], ["Al", 0.8005, 0.0478, 0.9543], ["O", 0.5407, 0.3119, 0.2748], ["Mg", 0.9391, 0.9093, 0.7264], ["Mg", 0.7451, 0.2955, 0.5893], ["Mg", 0.1047, 0.8184, 0.9096], ["O", 0.1792, 0.7035, 0.5158], ["Mg", 0.4808, 0.4793, 0.9854], ["Mg", 0.6549, 0.6057, 0.4168], ["O", 0.0642, 0.0099, 0.6737], ["O", 0.9927, 0.5798, 0.4808], ["Mg", 0.5546, 0.872, 0.3446], ["Al", 0.9027, 0.6761, 0.8297], ["N", 0.4622, 0.3639, 0.6924], ["Mg", 0.3068, 0.462, 0.7393], ["Mg", 0.7952, 0.8014, 0.0238], ["N", 0.8089, 0.9662, 0.0943], ["Al", 0.6912, 0.8389, 0.5861], ["O", 0.4238, 0.8185, 0.9098], ["O", 0.7739, 0.4633, 0.5303], ["N", 0.902, 0.3637, 0.3322], ["N", 0.5208, 0.5047, 0.4574], ["Al", 0.6954, 0.603, 0.8415], ["O", 0.1029, 0.6851, 0.2543], ["Mg", 0.0174, 0.6721, 0.0937], ["O", 0.3685, 0.1464, 0.1961], ["O", 0.7024, 0.6928, 0.5542], ["O", 0.983, 0.0803, 0.0049], ["Mg", 0.917, 0.1994, 0.3849], ["O", 0.9908, 0.0886, 0.2864], ["O", 0.116, 0.4308, 0.9268], ["N", 0.316, 0.8749, 0.5908], ["O", 0.7195, 0.3381, 0.7476], ["O", 0.9685, 0.8178, 0.0117], ["O", 0.235, 0.7401, 0.7742], ["Mg", 0.0884, 0.3451, 0.7684], ["Al", 0.906, 0.9439, 0.4746], ["Mg", 0.0421, 0.7278, 0.4053], ["O", 0.6107, 0.8884, 0.7084], ["N", 0.359, 0.5871, 0.6216], ["Mg", 0.9195, 0.1473, 0.6978], ["Al", 0.8517, 0.4061, 0.7645], ["Al", 0.5853, 0.3904, 0.7803], ["O", 0.8764, 0.384, 0.9131], ["Al", 0.9687, 0.9507, 0.0825], ["Al", 0.8236, 0.5369, 0.1949], ["Mg", 0.4563, 0.804, 0.0841], ["O", 0.3831, 0.2915, 0.4635], ["Mg", 0.8311, 0.0306, 0.2536], ["N", 0.2003, 0.6932, 0.0073], ["Mg", 0.3639, 0.2125, 0.0371], ["O", 0.5008, 0.9345, 0.203], ["O", 0.9341, 0.3212, 0.6733], ["O", 0.316, 0.9064, 0.1002], ["Al", 0.1123, 0.1011, 0.9174], ["Al", 0.1015, 0.9884, 0.3039], ["O", 0.5937, 0.141, 0.1197], ["O", 0.568, 0.3397, 0.9232], ["O", 0.1893, 0.4602, 0.4753], ["Al", 0.8844, 0.4871, 0.4284], ["Al", 0.5193, 0.358, 0.4139], ["O", 0.8536, 0.0236, 0.8118], ["Al", 0.5147, 0.1633, 0.2432], ["Al", 0.4944, 0.5172, 0.6191], ["N", 0.066, 0.9116, 0.4474], ["N", 0.6056, 0.5474, 0.7252], ["O", 0.126, 0.5157, 0.7069], ["O", 0.0789, 0.917, 0.1762], ["O", 0.3304, 0.5318, 0.2927], ["O", 0.8346, 0.8883, 0.5952], ["Mg", 0.1956, 0.8009, 0.1523], ["Mg", 0.2932, 0.554, 0.0732], ["O", 0.8348, 0.8917, 0.3538], ["Mg", 0.5867, 0.1689, 0.9534], ["O", 0.0023, 0.7708, 0.7796], ["Al", 0.9822, 0.4575, 0.9935], ["Al", 0.0832, 0.0549, 0.5354], ["N", 0.2633, 0.9608, 0.3381], ["Mg", 0.7283, 0.3012, 0.2605], ["Mg", 0.3431, 0.5277, 0.4603], ["Mg", 0.6284, 0.6556, 0.1026], ["Mg", 0.3401, 0.1082, 0.4339], ["Al", 0.1186, 0.559, 0.5641], ["O", 0.8134, 0.59, 0.3378], ["O", 0.6461, 0.546, 0.9686], ["Al", 0.291, 0.7218, 0.6325], ["Al", 0.7362, 0.5688, 0.6323], ["O", 0.2357, 0.3011, 0.7073], ["Al", 0.3219, 0.7061, 0.896], ["Mg", 0.7723, 0.7538, 0.2832], ["Al", 0.3589, 0.9913, 0.2156], ["O", 0.2112, 0.1903, 0.9834], ["O", 0.6526, 0.0157, 0.9115], ["O", 0.6201, 0.8117, 0.0363], ["Mg", 0.3508, 0.1958, 0.7752], ["O", 0.9384, 0.094, 0.5138], ["Mg", 0.5912, 0.852, 0.8736], ["O", 0.7551, 0.1526, 0.3383], ["Mg", 0.6506, 0.1002, 0.4669], ["O", 0.429, 0.116, 0.6317], ["Mg", 0.7011, 0.0306, 0.7408], ["O", 0.1854, 0.1501, 0.4915], ["O", 0.4548, 0.6248, 0.1016], ["O", 0.7389, 0.1305, 0.618], ["O", 0.5013, 0.0903, 0.3747], ["N", 0.8317, 0.5603, 0.7544], ["Mg", 0.2007, 0.9203, 0.7214], ["O", 0.9902, 0.3104, 0.0748], ["O", 0.7817, 0.1975, 0.9736], ["N", 0.1804, 0.9703, 0.8793], ["Al", 0.0073, 0.371, 0.2147], ["O", 0.6, 0.269, 0.5063], ["O", 0.9745, 0.6007, 0.939], ["Al", 0.929, 0.2306, 0.964], ["Mg", 0.3358, 0.9717, 0.9436], ["Mg", 0.1711, 0.3321, 0.0509], ["O", 0.734, 0.4273, 0.1527], ["O", 0.3525, 0.5547, 0.8884], ["Mg", 0.3262, 0.3662, 0.2362], ["Mg", 0.132, 0.5877, 0.86], ["O", 0.3548, 0.3837, 0.0692], ["O", 0.9626, 0.5103, 0.1404], ["Mg", 0.2232, 0.3059, 0.5374]]}, "structure_after_r2scan": {"lattice_angstrom": [[12.051, 0.068, 0.201], [0.068, 11.275, 0.24], [0.201, 0.24, 11.888]], "sites_fractional": [["Mg", 0.4781, 0.9455, 0.6171], ["O", 0.7962, 0.6649, 0.1347], ["Mg", 0.1745, 0.5341, 0.3122], ["Mg", 0.727, 0.3868, 0.9935], ["Al", 0.4724, 0.2526, 0.5873], ["O", 0.4293, 0.1216, 0.9149], ["O", 0.6038, 0.9187, 0.4957], ["N", 0.6022, 0.7268, 0.2897], ["O", 0.7713, 0.7467, 0.86], ["N", 0.1692, 0.4081, 0.197], ["Mg", 0.4758, 0.61, 0.2808], ["O", 0.0401, 0.2137, 0.8609], ["Mg", 0.629, 0.9669, 0.1083], ["Al", 0.2083, 0.8563, 0.4614], ["Al", 0.7984, 0.0494, 0.9595], ["O", 0.5123, 0.3077, 0.2721], ["Mg", 0.9344, 0.9121, 0.7231], ["Mg", 0.7278, 0.2875, 0.5879], ["Mg", 0.0993, 0.8296, 0.9091], ["O", 0.1855, 0.7049, 0.5206], ["Mg", 0.4816, 0.489, 0.992], ["Mg", 0.6571, 0.6181, 0.4169], ["O", 0.0567, 0.0196, 0.67], ["O", 0.9861, 0.5944, 0.4845], ["Mg", 0.5409, 0.8804, 0.3515], ["Al", 0.9038, 0.676, 0.8221], ["N", 0.4776, 0.3554, 0.7003], ["Mg", 0.3262, 0.4634, 0.747], ["Mg", 0.7945, 0.7928, 0.0189], ["N", 0.8051, 0.9583, 0.1015], ["Al", 0.692, 0.842, 0.5901], ["O", 0.422, 0.8206, 0.9109], ["O", 0.7841, 0.453, 0.5354], ["N", 0.9208, 0.3838, 0.3273], ["N", 0.5286, 0.5124, 0.4554], ["Al", 0.6998, 0.6087, 0.8334], ["O", 0.096, 0.681, 0.2526], ["Mg", 0.0218, 0.67, 0.0868], ["O", 0.3597, 0.141, 0.1922], ["O", 0.7092, 0.6946, 0.5518], ["O", 0.9854, 0.0736, 0.0076], ["Mg", 0.9039, 0.2096, 0.3703], ["O", 0.9855, 0.0917, 0.279], ["O", 0.1303, 0.4389, 0.9341], ["N", 0.3133, 0.8868, 0.5728], ["O", 0.7313, 0.3284, 0.7493], ["O", 0.9645, 0.8174, 0.0086], ["O", 0.242, 0.7449, 0.7665], ["Mg", 0.1015, 0.3589, 0.7737], ["Al", 0.9029, 0.9458, 0.4757], ["Mg", 0.0022, 0.739, 0.3791], ["O", 0.612, 0.8882, 0.7138], ["N", 0.3704, 0.5868, 0.6226], ["Mg", 0.9607, 0.154, 0.729], ["Al", 0.8604, 0.4005, 0.7635], ["Al", 0.5968, 0.3866, 0.783], ["O", 0.8876, 0.3825, 0.9132], ["Al", 0.9615, 0.943, 0.0884], ["Al", 0.8288, 0.5204, 0.2073], ["Mg", 0.4575, 0.7942, 0.0843], ["O", 0.3818, 0.3179, 0.4812], ["Mg", 0.8331, 0.0269, 0.2551], ["N", 0.1915, 0.6958, 0.9967], ["Mg", 0.3626, 0.2095, 0.0378], ["O", 0.4901, 0.9436, 0.2046], ["O", 0.9596, 0.3232, 0.6862], ["O", 0.3152, 0.895, 0.1014], ["Al", 0.1191, 0.0974, 0.9294], ["Al", 0.0943, 0.9861, 0.2993], ["O", 0.5935, 0.1468, 0.1327], ["O", 0.5791, 0.3426, 0.928], ["O", 0.1824, 0.4623, 0.4793], ["Al", 0.8889, 0.4937, 0.4314], ["Al", 0.513, 0.3644, 0.4075], ["O", 0.8574, 0.0344, 0.8161], ["Al", 0.4921, 0.1485, 0.2477], ["Al", 0.5062, 0.52, 0.6163], ["N", 0.0579, 0.9125, 0.4491], ["N", 0.6137, 0.5468, 0.7224], ["O", 0.1196, 0.5255, 0.7026], ["O", 0.0708, 0.9089, 0.177], ["O", 0.3383, 0.5307, 0.3094], ["O", 0.8318, 0.8911, 0.5994], ["Mg", 0.1927, 0.7912, 0.1503], ["Mg", 0.2514, 0.5216, 0.0293], ["O", 0.8526, 0.876, 0.3557], ["Mg", 0.5817, 0.1708, 0.9611], ["O", 0.0096, 0.7727, 0.7775], ["Al", 0.9891, 0.4577, 0.9898], ["Al", 0.0715, 0.0607, 0.527], ["N", 0.2482, 0.9492, 0.3322], ["Mg", 0.6834, 0.2661, 0.2181], ["Mg", 0.3436, 0.5116, 0.4723], ["Mg", 0.634, 0.6468, 0.1058], ["Mg", 0.3311, 0.0639, 0.4645], ["Al", 0.1095, 0.567, 0.56], ["O", 0.8137, 0.5967, 0.3405], ["O", 0.6537, 0.5517, 0.9635], ["Al", 0.2959, 0.7234, 0.6262], ["Al", 0.7437, 0.5652, 0.6293], ["O", 0.247, 0.3065, 0.7163], ["Al", 0.3176, 0.712, 0.8934], ["Mg", 0.7667, 0.7597, 0.2702], ["Al", 0.3445, 0.9832, 0.2137], ["O", 0.215, 0.1659, 0.0084], ["O", 0.6577, 0.0238, 0.9146], ["O", 0.6186, 0.8117, 0.0343], ["Mg", 0.3647, 0.1968, 0.7752], ["O", 0.931, 0.1011, 0.5022], ["Mg", 0.5846, 0.8607, 0.8786], ["O", 0.7482, 0.1505, 0.3297], ["Mg", 0.6395, 0.0984, 0.4618], ["O", 0.422, 0.1125, 0.6315], ["Mg", 0.7082, 0.0337, 0.744], ["O", 0.1865, 0.1471, 0.498], ["O", 0.4711, 0.6161, 0.1116], ["O", 0.7093, 0.1196, 0.6071], ["O", 0.4852, 0.0776, 0.3834], ["N", 0.8336, 0.5611, 0.7499], ["Mg", 0.2009, 0.9307, 0.7116], ["O", 0.9994, 0.3077, 0.0803], ["O", 0.7907, 0.2004, 0.9929], ["N", 0.1876, 0.9744, 0.8688], ["Al", 0.0218, 0.3855, 0.2115], ["O", 0.592, 0.2682, 0.4948], ["O", 0.9759, 0.6017, 0.9289], ["Al", 0.9355, 0.2292, 0.9761], ["Mg", 0.3311, 0.9731, 0.9471], ["Mg", 0.1654, 0.3125, 0.0579], ["O", 0.734, 0.4182, 0.1561], ["O", 0.3584, 0.5583, 0.8887], ["Mg", 0.3359, 0.382, 0.2225], ["Mg", 0.1233, 0.6131, 0.8377], ["O", 0.3575, 0.3794, 0.0571], ["O", 0.9607, 0.5123, 0.1302], ["Mg", 0.2242, 0.3039, 0.5469]]}, "run_times": ["r²SCAN and HSE06 on the channel's crystal in our DFT code (8 atoms): 8 s on 16 vCPUs (Intel Xeon).", "melt, quench and vibrations of the glass with PET-MAD, 6 runs (136 atoms): 2,741 to 2,899 s each on 4 vCPUs (AMD EPYC).", "r²SCAN relaxation of the glass in our DFT code, 6 runs (136 atoms): 230 to 442 s each on 16 vCPUs (Intel Xeon).", "levels of the glass in our DFT code, once with HSE06 and twice with dielectric-dependent PBE0, 6 runs (136 atoms): 457 to 921 s each on 16 vCPUs (Intel Xeon).", "melt and quench of the insulator on the channel with PET-MAD, 10 runs (304 atoms): 1,150 to 2,002 s each on 16 vCPUs (AMD EPYC).", "r²SCAN relaxation of the stack in our DFT code, 10 runs (400 atoms): 253 to 696 s each on 16 vCPUs (Intel Xeon)."]}